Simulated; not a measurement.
{"formula": "SrMg3Pt2", "space_group": "C2/m", "property": "plasma frequency and Fermi velocity", "method": {"name": "r²SCAN", "program": "The DFT code and BoltzTraP2 26.3.1", "known_error": "In our tests on 28 metals, its plasma frequencies missed the measured ones by 13% in the median and were mostly too high, most of all in the magnets Fe and FeSn, at 1.7 and 2.6 times the measured."}, "notes": ["BoltzTraP2 interpolated the bands from 614 irreducible k-points. The sums over the Fermi surface are at 300 K, without spin–orbit coupling. The plasma frequency is Drude's, unscreened. All electrons are taken to have one mean free path λ, which isn't calculated. Correlations that make electrons heavier are left out."], "values": {"plasma_frequency_eV": 3.33, "rms_fermi_velocity_1e5_m_per_s": 5.49, "resistivity_times_mean_free_path_1e-16_ohm_m2": 26.0, "lowest_plasma_frequency_eV": 2.8, "highest_plasma_frequency_eV": 3.76, "resistivity_times_mean_free_path_along_best_axis_1e-16_ohm_m2": 21.0, "resistivity_times_mean_free_path_along_worst_axis_1e-16_ohm_m2": 35.3}, "structure": {"cell": {"a": 16.245, "b": 4.317, "c": 8.529, "beta": 116.99}, "sites": [["Sr", "4i", 0.1486, 0, 0.0753], ["Mg", "4i", 0.0357, 0, 0.3586], ["Mg", "4i", 0.3197, 0, 0.5537], ["Mg", "4i", 0.3973, 0, 0.3006], ["Pt", "4i", 0.1861, 0, 0.66], ["Pt", "4i", 0.4861, 0, 0.8358]], "relaxed_in": "r²SCAN", "starting_structure": "a calculated one from the Alexandria database"}, "ground_state": {"method": "r²SCAN", "program": "dft", "energy_above_hull_meV_per_atom": 41, "magnetic_order": "none"}, "notes_on_the_results": {"notes": ["The plasma frequency is 3.76 eV along b, 3.37 at 12° from c and 2.80 at 12° from the normal to the bc plane, with a root mean square of 3.33. On their own k-mesh, these sums have 0.31 states per eV and atom at the Fermi level.", "The resistivity times λ is 21.0 × 10⁻¹⁶ Ω m² along b, 25.2 at 17° from c and 35.3 at 17° from the normal to the bc plane, with a harmonic mean of 26.0."]}, "run_times": {"this_property": ["r²SCAN single point with band energies, 5 runs (12 atoms, 200 k-points): from 19 s (bands at 85 k-points) to 27 s (bands at 614 k-points) on 16 vCPUs (Intel Xeon), summing to 2.0 min.", "BoltzTraP2, band interpolation and Boltzmann transport, 3 runs (12 atoms, 6 bands): from 3 s (85 irreducible k-points) to 5 s (614 irreducible k-points) on 4 vCPUs (Intel Xeon), summing to 13 s.", "Together these used 33 vCPU-minutes."]}}